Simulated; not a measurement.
{"formula": "Sr2Ge", "space_group": "Pnma", "property": "band gap", "method": {"name": "HSE06, without phonons or spin–orbit coupling, but for the values that name the coupling", "program": "dft"}, "structure": {"cell": {"a": 8.158, "b": 5.163, "c": 9.598}, "sites": [["Sr", "4c", 0.0178, 0.25, 0.1733], ["Sr", "4c", 0.1503, 0.25, 0.5791], ["Ge", "4c", 0.2532, 0.25, 0.8992]], "relaxed_in": "r²SCAN", "starting_structure": "a measured one from the Crystallography Open Database"}, "values": {"band_gap_eV": 0.81, "gap_type": "direct", "valence_top_at": "Γ", "conduction_bottom_at": "Γ", "least_direct_gap_eV": 0.81, "band_gap_with_spin_orbit_eV": 0.81}, "ground_state": {"method": "r²SCAN", "program": "dft", "energy_above_hull_meV_per_atom": 0, "band_gap_eV": 0.67, "magnetic_order": "none"}, "notes_on_the_results": {"notes": ["Spin–orbit coupling doesn't change the gap in r²SCAN on this structure, and so is taken not to change HSE06's."], "on_the_method": {"known_error": "In our tests on 27 semiconductors to which it gave under 1 eV, HSE06 missed the measured gap by 0.2 eV on average."}}, "run_times": {"this_property": ["HSE06 single point with band energies (12 atoms, 54 k-points, bands at 3 k-points): 50 s on 32 vCPUs (AMD EPYC).", "r²SCAN+SOC single point with band energies (12 atoms, 54 k-points, with a search for the band edges): 5.9 min on 16 vCPUs (AMD EPYC).", "Together these used 2.0 vCPU-hours.", "Of these, the runs added for a study of the band edges with spin–orbit coupling used 95 vCPU-minutes."]}}